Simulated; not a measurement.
{"formula": "LiYbSe2", "space_group": "P6_3/mmc", "property": "band gap", "method": {"name": "HSE06, without phonons or spin–orbit coupling", "program": "dft", "known_error": "We have no test on such magnets, and in our tests on 44 magnetic insulators of 3d metals HSE06 missed the measured gap by 0.7 eV on average."}, "notes": ["Whether the gap is direct is judged in the zone of the magnetic cell, which is twice as large as the crystal's primitive cell and folds its bands.", "HSE06 with spin–orbit coupling isn't set up here for magnets.", "Spin–orbit coupling, which is left out, splits a partly filled f shell, and may change this gap markedly.", "The remaining notes are on the crystal's structure and ground state.", "r²SCAN binds trivalent Yb too weakly, by about 0.6 eV for each Yb atom beyond its usual error, and divalent YbCl₂ by 0.4, in our tests against measurement. It also puts Yb's filled 4f levels too high, which narrows the gap of a compound of divalent Yb or closes it.", "r²SCAN can give a metal moments that are too large, or that the real one lacks, and can choose the wrong order."], "caution": "The crystal's structure or ground state is in some doubt; see the notes after the results.", "structure": {"cell": {"a": 4.046, "c": 13.193}, "sites": [["Li", "2c", "1/3", "2/3", 0.25], ["Yb", "2a", 0, 0, 0], ["Se", "4f", "1/3", "2/3", 0.6202]], "relaxed_in": "r²SCAN", "starting_structure": "a guess, made by putting other elements into another crystal's structure, and relaxing or resizing it with learned potentials"}, "values": {"band_gap_eV": 1.3, "gap_type": "indirect", "least_direct_gap_eV": 1.36, "band_gap_with_spin_orbit_eV": null, "sizes_of_the_largest_moments_within_atomic_spheres_μB": {"Yb": 0.95}}, "ground_state": {"method": "r²SCAN", "program": "dft", "energy_above_hull_meV_per_atom": 82, "band_gap_eV": 0.0, "band_gap_with_spin_orbit_eV": 0.0, "magnetic_order": "antiferromagnetic"}, "notes_on_the_results": {"notes": ["The structure was relaxed as a metal's, since r²SCAN leaves it no gap.", "The remaining notes are on the crystal's structure and ground state.", "Another structure of this formula, one built by analogy with a form of LiErSe₂, in space group R-3m, lies 42 meV per atom below the crystal.", "With an open 4f shell on Yb, the crystal may really have a gap: in our tests r²SCAN left none in NaYbS₂, to which HSE06 gave 2.2 eV."]}, "run_times": {"this_property": ["HSE06 single point with band energies, 4 runs (16 atoms, 40 k-points, spin-polarised): from 15 min (bands at 7 k-points) to 23 min (bands at 8 k-points) on 32 vCPUs (Intel Xeon), summing to 79 min."]}}